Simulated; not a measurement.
{"material": "MgIn on 6H-SiC(0001)", "family": "contacts to silicon carbide", "design": {"semiconductor": "6H-SiC", "face": "(0001)", "contact": "MgIn"}, "name": "MgIn on 6H-SiC(0001)", "semiconductor": "6H-SiC", "semiconductor_face": "(0001)", "contact": "MgIn", "contact_structure": "relaxed from COD 1538230", "contact_space_group": "P4/mmm", "spin": "none, so any magnetic order is left out", "terminating_element": null, "segregated_element": null, "method": "Periodic cells of alternating semiconductor and contact, each with two interfaces and its own orientation of the contact, which takes the strain. The learned potential PET-MAD chose each cell's endings and arrangement. Our DFT code then relaxed all but the semiconductor's middle in r²SCAN (PAW, 480 eV). A barrier joins r²SCAN's Fermi level to the bulk's HSE06 band edges through the electrostatic potential in that middle, with spin–orbit coupling in the valence edge. It is the named face's, and the interface energy is the mean of that face's and the opposite one's. The interface energy is against the bulk semiconductor and the strained contact, whose strain energy is the learned potential's, at the chemical potentials given, which are in the middle of any range that is left free, and against the pure element for any added atoms. That with no reservoir has each cell at the potentials that favour it least, of those that the two crystals allow. A relaxation has settled once its forces are under 0.12 eV/Å and the next step promises under 0.03 eV, or once they are under 0.35 eV/Å and two steps have gained under 0.03 eV.", "check_against_measurements": {"summary": "This method failed its comparison with measurements on such contacts. Against 8 published barriers of cleanly laid or reacted contacts on bare 6H-SiC, it was 0.39 eV off (root mean square), and 0.18 eV too high on average. Seven more, on oxygen-covered 3C-SiC, were 0.71 eV too low. Over all 15, the difference between two contacts was 0.51 eV off, which is worse than the 0.41 eV of predicting none, and had the right sign in only 12 of 23 pairs that differ by 0.2 eV or more. Most compounds, and interface energies, are unchecked. The calculated gaps are 0.11 to 0.14 eV under the measured ones in Hara's thesis (Kyoto University). So these values are this method's, and aren't known to be a real contact's.", "properties": {}}, "notes": ["on this polar face the barrier is rough, as the potential's slope in the semiconductor's middle is followed in a straight line to the face", "every interface is clean and at 0 K; the search lets the outer 3 to 4 Å of each crystal mix, which for a reactive metal can take up most or all of the contact, as that may be only 11 Å thick", "the search is short and can miss the lowest arrangement, and the barriers have no image lowering or band bending", "the k-mesh is shifted to leave out the zone's centre, so states at a band's very edge aren't sampled; a negative barrier means that the Fermi level lies in the band, and its size is rough", "VASP supplied the band edges' small steps from the k-mesh to the true extrema, and the spin–orbit shift", "the search could add or remove outer atoms, so the element that meets the contact needn't be the one that usually ends this face"], "electron_barrier_eV": 1.46, "hole_barrier_eV": 1.45, "hse06_band_gap_eV": 2.91, "interface_energy_J_per_m2": 1.4, "interface_energy_with_no_reservoir_J_per_m2": 1.44, "values_are": "means over the cells", "cells_without_a_result": 0, "barrier_standard_error_eV": 0.19, "barrier_standard_error_is": "from the 0.27 eV by which such a contact's cells usually scatter", "chemical_potentials_against_the_elements_eV": {"Si": -0.36, "C": -0.36, "Mg": -0.14, "In": -0.14}, "cells": [{"contact_face": "(101)", "contact_strains_percent": [-2.0, -4.3], "area_angstrom2": 32.8, "formula": "C36In11Mg13Si36", "electron_barrier_eV": 1.59, "hole_barrier_eV": 1.32, "interface_energy_J_per_m2": 1.28, "rough_electron_barrier_at_the_opposite_face_eV": 0.78, "k_mesh": [6, 6, 1], "largest_force_eV_per_angstrom": 0.088, "relaxation_settled": true, "thickest_mixed_layer_angstrom": 0.0, "contact_atoms": 24, "contact_atoms_over_3.6_angstrom_from_the_semiconductors": 16, "structure_from_the_learned_potential": {"lattice_angstrom": [[6.153, 0.0, 0.0], [-3.077, 5.329, 0.0], [1.549, -0.891, 38.322]], "species": ["Mg", "In", "In", "In", "Mg", "Mg", "Mg", "Mg", "C", "C", "C", "C", "Si", "Si", "Si", "Si", "C", "C", "C", "C", "Si", "Si", "Si", "Si", "C", "C", "C", "C", "Si", "Si", "Si", "Si", "C", "C", "C", "C", "Si", "Si", "Si", "Si", "C", "C", "C", "C", "Si", "Si", "Si", "Si", "C", "C", "C", "C", "Si", "Si", "Si", "Si", "C", "C", "C", "C", "Si", "Si", "Si", "Si", "C", "C", "C", "C", "Si", "Si", "Si", "Si", "C", "C", "C", "C", "Si", "Si", "Si", "Si", "In", "In", "Mg", "Mg", "Mg", "Mg", "In", "In", "In", "In", "Mg", "Mg", "In", "In", "Mg", "Mg"], "cartesian_positions_angstrom": [[-1.549, 4.425, -14.637], [-0.033, 1.746, -14.569], [1.534, 4.421, -14.553], [3.064, 1.771, -14.554], [-0.008, 5.322, -12.042], [1.541, 2.664, -12.037], [-3.058, 5.317, -12.034], [-1.537, 2.684, -12.034], [4.614, 0.886, -10.434], [1.537, 0.888, -10.432], [0.001, 3.55, -10.432], [3.075, 3.551, -10.419], [-0.002, 1.774, -9.746], [3.077, 1.774, -9.744], [1.537, 4.44, -9.744], [-1.538, 4.44, -9.743], [-0.001, 1.775, -7.875], [3.076, 1.775, -7.874], [-1.538, 4.44, -7.873], [1.537, 4.44, -7.873], [1.537, 2.663, -7.229], [-1.539, 2.663, -7.229], [-0.001, -0.001, -7.229], [3.076, -0.001, -7.228], [-0.001, -0.0, -5.346], [4.614, 2.664, -5.346], [3.075, -0.0, -5.345], [1.537, 2.664, -5.345], [1.538, 4.441, -4.713], [3.076, 1.776, -4.713], [-1.539, 4.44, -4.713], [-0.001, 1.776, -4.713], [1.538, 4.441, -2.831], [3.077, 1.776, -2.831], [-1.538, 4.441, -2.831], [0.0, 1.776, -2.831], [0.0, 3.553, -2.204], [1.538, 0.888, -2.204], [3.077, 3.553, -2.204], [4.615, 0.888, -2.204], [0.0, 3.553, -0.317], [1.538, 0.888, -0.317], [3.077, 3.553, -0.317], [4.615, 0.888, -0.317], [0.0, 0.0, 0.314], [4.615, 2.664, 0.314], [3.077, 0.0, 0.314], [1.538, 2.664, 0.314], [0.0, 0.0, 2.206], [4.615, 2.664, 2.206], [3.077, 0.0, 2.206], [1.538, 2.664, 2.206], [0.0, 3.553, 2.831], [1.538, 0.888, 2.831], [3.077, 3.553, 2.831], [4.615, 0.888, 2.831], [-0.0, 3.554, 4.721], [1.538, 0.889, 4.722], [3.077, 3.554, 4.723], [4.615, 0.889, 4.722], [1.537, 4.442, 5.347], [3.076, 1.777, 5.347], [-1.538, 4.442, 5.348], [-0.0, 1.778, 5.348], [-1.539, 4.442, 7.239], [-0.0, 1.777, 7.239], [1.539, 4.442, 7.239], [3.077, 1.777, 7.239], [1.537, 2.665, 7.866], [-3.076, 5.331, 7.869], [-0.001, 5.329, 7.866], [-1.538, 2.666, 7.869], [-3.077, 5.332, 9.765], [-1.539, 2.667, 9.766], [1.535, 2.663, 9.768], [-0.004, 5.328, 9.768], [3.076, 1.778, 10.385], [1.538, 4.442, 10.383], [-0.004, 1.778, 10.42], [-1.542, 4.442, 10.42], [3.155, 1.784, 13.099], [1.62, 4.45, 13.092], [-1.469, 4.433, 13.129], [0.069, 1.771, 13.129], [4.622, 0.862, 15.694], [3.082, 3.529, 15.694], [1.547, 0.859, 15.711], [0.01, 3.524, 15.713], [3.01, 5.257, 18.419], [4.557, 2.597, 18.376], [-0.068, 5.256, 18.33], [1.468, 2.595, 18.33], [1.352, 4.301, 21.021], [2.919, 1.653, 20.958], [-1.694, 4.324, 21.091], [-0.154, 1.657, 21.092]]}, "structure_relaxed_in_r2scan": {"lattice_angstrom": [[6.153, 0.0, 0.0], [-3.077, 5.329, 0.0], [1.537, -0.896, 38.318]], "species": ["Mg", "In", "In", "In", "Mg", "Mg", "Mg", "Mg", "C", "C", "C", "C", "Si", "Si", "Si", "Si", "C", "C", "C", "C", "Si", "Si", "Si", "Si", "C", "C", "C", "C", "Si", "Si", "Si", "Si", "C", "C", "C", "C", "Si", "Si", "Si", "Si", "C", "C", "C", "C", "Si", "Si", "Si", "Si", "C", "C", "C", "C", "Si", "Si", "Si", "Si", "C", "C", "C", "C", "Si", "Si", "Si", "Si", "C", "C", "C", "C", "Si", "Si", "Si", "Si", "C", "C", "C", "C", "Si", "Si", "Si", "Si", "In", "In", "Mg", "Mg", "Mg", "Mg", "In", "In", "In", "In", "Mg", "Mg", "In", "In", "Mg", "Mg"], "cartesian_positions_angstrom": [[-1.551, 4.427, -14.62], [-0.019, 1.751, -14.553], [1.524, 4.43, -14.55], [3.075, 1.773, -14.536], [-0.023, 5.315, -12.047], [1.536, 2.659, -12.036], [-3.056, 5.313, -12.048], [-1.536, 2.685, -12.045], [4.614, 0.887, -10.432], [1.539, 0.89, -10.424], [0.003, 3.55, -10.422], [3.072, 3.551, -10.42], [-0.001, 1.775, -9.758], [3.077, 1.776, -9.758], [1.538, 4.44, -9.757], [-1.54, 4.44, -9.758], [-0.001, 1.775, -7.87], [3.077, 1.775, -7.87], [-1.538, 4.441, -7.87], [1.537, 4.442, -7.869], [1.538, 2.664, -7.239], [-1.539, 2.664, -7.237], [-0.001, -0.0, -7.237], [3.077, 0.0, -7.236], [0.0, -0.0, -5.345], [4.615, 2.665, -5.345], [3.076, -0.0, -5.344], [1.538, 2.664, -5.346], [1.538, 4.44, -4.717], [3.076, 1.776, -4.717], [-1.539, 4.44, -4.717], [-0.0, 1.776, -4.717], [1.538, 4.441, -2.831], [3.077, 1.776, -2.831], [-1.538, 4.441, -2.831], [0.0, 1.776, -2.831], [0.0, 3.553, -2.204], [1.538, 0.888, -2.204], [3.077, 3.553, -2.204], [4.615, 0.888, -2.204], [0.0, 3.553, -0.317], [1.538, 0.888, -0.317], [3.077, 3.553, -0.317], [4.615, 0.888, -0.317], [0.0, 0.0, 0.314], [4.615, 2.664, 0.314], [3.077, 0.0, 0.314], [1.538, 2.664, 0.314], [0.0, 0.0, 2.206], [4.615, 2.664, 2.206], [3.077, 0.0, 2.206], [1.538, 2.664, 2.206], [0.0, 3.553, 2.831], [1.538, 0.888, 2.831], [3.077, 3.553, 2.831], [4.615, 0.888, 2.831], [0.001, 3.553, 4.714], [1.539, 0.888, 4.714], [3.078, 3.553, 4.715], [4.616, 0.888, 4.715], [1.539, 4.44, 5.35], [3.078, 1.776, 5.35], [-1.536, 4.441, 5.349], [0.002, 1.777, 5.349], [-1.534, 4.44, 7.234], [0.004, 1.776, 7.233], [1.542, 4.439, 7.234], [3.08, 1.775, 7.235], [1.542, 2.662, 7.871], [-3.071, 5.329, 7.872], [0.004, 5.327, 7.872], [-1.533, 2.664, 7.874], [-3.07, 5.33, 9.762], [-1.533, 2.665, 9.768], [1.543, 2.662, 9.772], [0.005, 5.327, 9.774], [3.085, 1.776, 10.385], [1.549, 4.441, 10.381], [0.001, 1.774, 10.434], [-1.539, 4.44, 10.434], [3.154, 1.805, 13.072], [1.619, 4.47, 13.053], [-1.466, 4.453, 13.102], [0.071, 1.792, 13.102], [4.605, 0.852, 15.655], [3.065, 3.521, 15.652], [1.545, 0.865, 15.683], [-0.004, 3.519, 15.708], [2.97, 5.247, 18.39], [4.525, 2.587, 18.316], [-0.09, 5.253, 18.306], [1.451, 2.585, 18.31], [1.354, 4.316, 21.066], [2.914, 1.66, 20.99], [-1.696, 4.328, 21.07], [-0.157, 1.666, 21.082]]}}, {"contact_face": "(111)", "contact_strains_percent": [-0.1, -2.6], "area_angstrom2": 65.6, "formula": "C72In19Mg18Si72", "electron_barrier_eV": 1.34, "hole_barrier_eV": 1.57, "interface_energy_J_per_m2": 1.52, "rough_electron_barrier_at_the_opposite_face_eV": 1.42, "k_mesh": [6, 2, 1], "largest_force_eV_per_angstrom": 0.04, "relaxation_settled": true, "thickest_mixed_layer_angstrom": 0.0, "contact_atoms": 37, "contact_atoms_over_3.6_angstrom_from_the_semiconductors": 23, "structure_from_the_learned_potential": {"lattice_angstrom": [[0.0, 5.329, 0.0], [-12.307, 0.0, 0.0], [4.273, -1.467, 35.925]], "species": ["In", "In", "In", "In", "In", "In", "Mg", "Mg", "Mg", "Mg", "Mg", "Mg", "C", "C", "C", "C", "C", "C", "C", "C", "Si", "Si", "Si", "Si", "Si", "Si", "Si", "Si", "C", "C", "C", "C", "C", "C", "C", "C", "Si", "Si", "Si", "Si", "Si", "Si", "Si", "Si", "C", "C", "C", "C", "C", "C", "C", "C", "Si", "Si", "Si", "Si", "Si", "Si", "Si", "Si", "C", "C", "C", "C", "C", "C", "C", "C", "Si", "Si", "Si", "Si", "Si", "Si", "Si", "Si", "C", "C", "C", "C", "C", "C", "C", "C", "Si", "Si", "Si", "Si", "Si", "Si", "Si", "Si", "C", "C", "C", "C", "C", "C", "C", "C", "Si", "Si", "Si", "Si", "Si", "Si", "Si", "Si", "C", "C", "C", "C", "C", "C", "C", "C", "Si", "Si", "Si", "Si", "Si", "Si", "Si", "Si", "C", "C", "C", "C", "C", "C", "C", "C", "Si", "Si", "Si", "Si", "Si", "Si", "Si", "Si", "C", "C", "C", "C", "C", "C", "C", "C", "Si", "Si", "Si", "Si", "Si", "Si", "Si", "Si", "In", "In", "Mg", "In", "In", "Mg", "Mg", "In", "In", "In", "Mg", "Mg", "Mg", "In", "In", "In", "Mg", "Mg", "Mg", "In", "In", "In", "Mg", "Mg", "Mg"], "cartesian_positions_angstrom": [[-7.108, 3.415, -14.71], [-11.041, 5.294, -14.76], [-3.072, 1.772, -14.579], [-1.606, 4.471, -14.223], [-5.983, 0.611, -13.724], [-10.055, 2.622, -13.76], [-9.205, 5.316, -11.97], [-4.711, 2.67, -11.967], [-3.191, 0.057, -11.949], [-1.486, 2.678, -11.933], [-12.212, 5.274, -11.913], [-7.692, 2.634, -11.882], [-1.536, 0.906, -10.45], [-3.091, 3.568, -10.446], [-6.152, 3.505, -10.42], [-7.728, 0.896, -10.416], [-10.771, 0.834, -10.42], [-9.194, 3.567, -10.411], [-0.032, 3.564, -10.412], [-4.583, 0.904, -10.39], [-12.268, 1.788, -9.79], [-4.658, 4.452, -9.782], [-9.267, 1.785, -9.782], [-7.662, 4.454, -9.776], [-6.159, 1.731, -9.768], [-10.754, 4.395, -9.767], [-1.546, 4.455, -9.742], [-3.08, 1.792, -9.731], [-12.306, 1.776, -7.888], [-4.618, 4.441, -7.881], [-9.242, 1.777, -7.876], [-7.682, 4.442, -7.873], [-6.155, 1.764, -7.869], [-1.549, 4.451, -7.867], [-10.77, 4.427, -7.87], [-3.068, 1.787, -7.859], [-7.696, 2.661, -7.249], [-9.229, 5.326, -7.249], [-12.302, 5.331, -7.245], [-4.623, 2.666, -7.24], [-1.53, 2.668, -7.235], [-3.086, 0.003, -7.234], [-6.155, 5.325, -7.229], [-10.769, 2.659, -7.232], [-9.231, -0.002, -5.349], [-10.771, 2.662, -5.341], [-6.153, 5.327, -5.338], [-7.694, 2.663, -5.349], [-3.08, 5.33, -5.343], [-4.617, 2.665, -5.346], [-0.001, 0.001, -5.349], [-1.536, 2.666, -5.344], [-10.768, 4.44, -4.722], [0.001, 1.776, -4.718], [-7.694, 4.439, -4.722], [-9.23, 1.774, -4.722], [-4.617, 4.44, -4.718], [-6.156, 1.776, -4.721], [-1.538, 4.443, -4.721], [-3.078, 1.778, -4.721], [-10.768, 4.441, -2.831], [0.0, 1.776, -2.831], [-7.692, 4.441, -2.831], [-9.23, 1.776, -2.831], [-4.615, 4.441, -2.831], [-6.153, 1.776, -2.831], [-1.538, 4.441, -2.831], [-3.077, 1.776, -2.831], [0.0, 3.553, -2.204], [-1.538, 0.888, -2.204], [-9.23, 3.553, -2.204], [-10.768, 0.888, -2.204], [-6.153, 3.553, -2.204], [-7.692, 0.888, -2.204], [-3.077, 3.553, -2.204], [-4.615, 0.888, -2.204], [0.0, 3.553, -0.317], [-1.538, 0.888, -0.317], [-9.23, 3.553, -0.317], [-10.768, 0.888, -0.317], [-6.153, 3.553, -0.317], [-7.692, 0.888, -0.317], [-3.077, 3.553, -0.317], [-4.615, 0.888, -0.317], [-9.23, 0.0, 0.314], [-10.768, 2.664, 0.314], [-6.153, 5.329, 0.314], [-7.692, 2.664, 0.314], [-3.077, 5.329, 0.314], [-4.615, 2.664, 0.314], [0.0, 0.0, 0.314], [-1.538, 2.664, 0.314], [-9.23, 0.0, 2.206], [-10.768, 2.664, 2.206], [-6.153, 5.329, 2.206], [-7.692, 2.664, 2.206], [-3.077, 5.329, 2.206], [-4.615, 2.664, 2.206], [0.0, 0.0, 2.206], [-1.538, 2.664, 2.206], [0.0, 3.553, 2.831], [-1.538, 0.888, 2.831], [-9.23, 3.553, 2.831], [-10.768, 0.888, 2.831], [-6.153, 3.553, 2.831], [-7.692, 0.888, 2.831], [-3.077, 3.553, 2.831], [-4.615, 0.888, 2.831], [-0.001, 3.552, 4.722], [-1.537, 0.889, 4.724], [-9.229, 3.554, 4.721], [-10.769, 0.888, 4.724], [-6.152, 3.554, 4.721], [-7.692, 0.89, 4.721], [-3.077, 3.554, 4.723], [-4.615, 0.889, 4.722], [-10.77, 4.438, 5.344], [0.001, 1.776, 5.351], [-7.69, 4.442, 5.342], [-9.231, 1.778, 5.344], [-4.616, 4.442, 5.347], [-6.153, 1.777, 5.345], [-1.539, 4.441, 5.349], [-3.077, 1.777, 5.346], [-3.079, 1.78, 7.237], [-10.77, 4.433, 7.236], [-7.689, 4.444, 7.234], [-6.154, 1.781, 7.239], [-9.23, 1.779, 7.238], [-4.618, 4.445, 7.242], [-1.538, 4.442, 7.244], [-12.302, 1.777, 7.25], [-9.234, 5.326, 7.846], [-7.691, 2.669, 7.859], [-3.08, 5.336, 7.866], [-1.542, 2.662, 7.868], [-4.616, 2.667, 7.87], [-12.301, 5.326, 7.869], [-6.154, 5.338, 7.869], [-10.762, 2.664, 7.882], [-9.242, 5.316, 9.72], [-3.083, 0.014, 9.763], [-7.695, 2.67, 9.757], [-4.619, 2.669, 9.763], [-1.546, 2.657, 9.769], [-12.294, 5.323, 9.771], [-6.16, 0.021, 9.777], [-10.753, 2.661, 9.806], [-1.543, 4.442, 10.355], [-4.622, 4.444, 10.386], [-7.702, 4.45, 10.378], [-12.306, 1.776, 10.391], [-9.202, 1.744, 10.397], [-6.156, 1.803, 10.439], [-3.09, 1.786, 10.442], [-10.752, 4.449, 10.447], [-8.344, 0.43, 12.762], [-1.485, 4.567, 12.972], [-6.943, 2.959, 12.925], [-0.103, 1.805, 13.065], [-4.434, 4.354, 13.054], [-3.369, 1.669, 13.233], [-10.818, 4.31, 13.265], [-6.135, 0.435, 14.911], [-10.142, 1.886, 14.979], [-2.095, 3.276, 15.436], [-0.699, 0.686, 15.852], [-5.05, 2.997, 15.806], [-8.846, 4.534, 15.723], [-7.732, 1.954, 17.03], [-11.828, 3.568, 17.102], [-3.648, 5.513, 16.986], [-10.623, 0.996, 17.986], [-2.417, 2.729, 18.246], [-6.482, 4.665, 17.983], [-9.318, 3.813, 18.894], [-1.129, 5.47, 19.134], [-5.262, 2.019, 19.052], [-12.252, 2.851, 20.19], [-4.036, 4.678, 20.1], [-8.131, 1.05, 20.072]]}, "structure_relaxed_in_r2scan": {"lattice_angstrom": [[0.0, 5.329, 0.0], [-12.307, 0.0, 0.0], [4.314, -1.41, 35.91]], "species": ["In", "In", "In", "In", "In", "In", "Mg", "Mg", "Mg", "Mg", "Mg", "Mg", "C", "C", "C", "C", "C", "C", "C", "C", "Si", "Si", "Si", "Si", "Si", "Si", "Si", "Si", "C", "C", "C", "C", "C", "C", "C", "C", "Si", "Si", "Si", "Si", "Si", "Si", "Si", "Si", "C", "C", "C", "C", "C", "C", "C", "C", "Si", "Si", "Si", "Si", "Si", "Si", "Si", "Si", "C", "C", "C", "C", "C", "C", "C", "C", "Si", "Si", "Si", "Si", "Si", "Si", "Si", "Si", "C", "C", "C", "C", "C", "C", "C", "C", "Si", "Si", "Si", "Si", "Si", "Si", "Si", "Si", "C", "C", "C", "C", "C", "C", "C", "C", "Si", "Si", "Si", "Si", "Si", "Si", "Si", "Si", "C", "C", "C", "C", "C", "C", "C", "C", "Si", "Si", "Si", "Si", "Si", "Si", "Si", "Si", "C", "C", "C", "C", "C", "C", "C", "C", "Si", "Si", "Si", "Si", "Si", "Si", "Si", "Si", "C", "C", "C", "C", "C", "C", "C", "C", "Si", "Si", "Si", "Si", "Si", "Si", "Si", "Si", "In", "In", "Mg", "In", "In", "Mg", "Mg", "In", "In", "In", "Mg", "Mg", "Mg", "In", "In", "In", "Mg", "Mg", "Mg", "In", "In", "In", "Mg", "Mg", "Mg"], "cartesian_positions_angstrom": [[-7.153, 3.401, -14.721], [-11.028, 5.279, -14.776], [-3.082, 1.772, -14.548], [-1.589, 4.485, -14.215], [-5.988, 0.604, -13.732], [-10.039, 2.625, -13.749], [-9.204, 5.32, -11.941], [-4.705, 2.652, -11.938], [-3.178, 0.055, -11.929], [-1.511, 2.691, -11.911], [-12.219, 5.269, -11.899], [-7.692, 2.635, -11.859], [-1.534, 0.908, -10.445], [-3.089, 3.569, -10.44], [-6.149, 3.509, -10.416], [-7.726, 0.9, -10.41], [-10.77, 0.841, -10.422], [-9.192, 3.571, -10.403], [-0.029, 3.566, -10.412], [-4.581, 0.905, -10.384], [-12.267, 1.791, -9.789], [-4.654, 4.455, -9.776], [-9.263, 1.788, -9.772], [-7.661, 4.456, -9.768], [-6.157, 1.736, -9.757], [-10.752, 4.401, -9.763], [-1.543, 4.457, -9.738], [-3.078, 1.792, -9.726], [-12.303, 1.779, -7.887], [-4.618, 4.441, -7.878], [-9.242, 1.778, -7.874], [-7.679, 4.444, -7.871], [-6.154, 1.763, -7.865], [-1.547, 4.452, -7.864], [-10.769, 4.428, -7.87], [-3.066, 1.788, -7.855], [-7.695, 2.662, -7.249], [-9.228, 5.326, -7.25], [-12.3, 5.333, -7.246], [-4.621, 2.667, -7.24], [-1.529, 2.67, -7.236], [-3.084, 0.004, -7.235], [-6.153, 5.325, -7.228], [-10.768, 2.661, -7.233], [-9.229, -0.002, -5.35], [-10.77, 2.663, -5.34], [-6.152, 5.327, -5.337], [-7.693, 2.663, -5.349], [-3.079, 5.331, -5.343], [-4.616, 2.666, -5.345], [0.001, 0.002, -5.349], [-1.534, 2.668, -5.344], [-10.767, 4.441, -4.722], [0.002, 1.777, -4.718], [-7.693, 4.438, -4.721], [-9.23, 1.774, -4.721], [-4.616, 4.441, -4.717], [-6.155, 1.776, -4.72], [-1.537, 4.444, -4.72], [-3.076, 1.779, -4.72], [-10.768, 4.441, -2.831], [0.0, 1.776, -2.831], [-7.692, 4.441, -2.831], [-9.23, 1.776, -2.831], [-4.615, 4.441, -2.831], [-6.153, 1.776, -2.831], [-1.538, 4.441, -2.831], [-3.077, 1.776, -2.831], [0.0, 3.553, -2.204], [-1.538, 0.888, -2.204], [-9.23, 3.553, -2.204], [-10.768, 0.888, -2.204], [-6.153, 3.553, -2.204], [-7.692, 0.888, -2.204], [-3.077, 3.553, -2.204], [-4.615, 0.888, -2.204], [0.0, 3.553, -0.317], [-1.538, 0.888, -0.317], [-9.23, 3.553, -0.317], [-10.768, 0.888, -0.317], [-6.153, 3.553, -0.317], [-7.692, 0.888, -0.317], [-3.077, 3.553, -0.317], [-4.615, 0.888, -0.317], [-9.23, 0.0, 0.314], [-10.768, 2.664, 0.314], [-6.153, 5.329, 0.314], [-7.692, 2.664, 0.314], [-3.077, 5.329, 0.314], [-4.615, 2.664, 0.314], [0.0, 0.0, 0.314], [-1.538, 2.664, 0.314], [-9.23, 0.0, 2.206], [-10.768, 2.664, 2.206], [-6.153, 5.329, 2.206], [-7.692, 2.664, 2.206], [-3.077, 5.329, 2.206], [-4.615, 2.664, 2.206], [0.0, 0.0, 2.206], [-1.538, 2.664, 2.206], [0.0, 3.553, 2.831], [-1.538, 0.888, 2.831], [-9.23, 3.553, 2.831], [-10.768, 0.888, 2.831], [-6.153, 3.553, 2.831], [-7.692, 0.888, 2.831], [-3.077, 3.553, 2.831], [-4.615, 0.888, 2.831], [-0.002, 3.551, 4.72], [-1.537, 0.888, 4.723], [-9.23, 3.553, 4.719], [-10.77, 0.886, 4.723], [-6.152, 3.553, 4.718], [-7.692, 0.889, 4.719], [-3.076, 3.553, 4.721], [-4.614, 0.889, 4.72], [-10.772, 4.436, 5.346], [0.001, 1.776, 5.354], [-7.688, 4.441, 5.343], [-9.232, 1.778, 5.345], [-4.615, 4.442, 5.349], [-6.154, 1.777, 5.345], [-1.539, 4.44, 5.352], [-3.076, 1.777, 5.348], [-3.077, 1.778, 7.237], [-10.772, 4.432, 7.237], [-7.687, 4.442, 7.231], [-6.154, 1.779, 7.235], [-9.23, 1.777, 7.234], [-4.616, 4.444, 7.239], [-1.537, 4.44, 7.245], [-12.303, 1.775, 7.252], [-9.234, 5.323, 7.846], [-7.691, 2.667, 7.862], [-3.078, 5.334, 7.871], [-1.542, 2.66, 7.878], [-4.616, 2.664, 7.873], [-12.301, 5.325, 7.878], [-6.152, 5.338, 7.87], [-10.761, 2.661, 7.888], [-9.235, 5.316, 9.721], [-3.08, 0.009, 9.771], [-7.694, 2.672, 9.766], [-4.618, 2.667, 9.763], [-1.54, 2.66, 9.786], [-12.296, 5.325, 9.783], [-6.153, 0.021, 9.783], [-10.75, 2.658, 9.821], [-1.541, 4.443, 10.359], [-4.619, 4.44, 10.375], [-7.697, 4.455, 10.364], [-12.306, 1.773, 10.402], [-9.199, 1.741, 10.391], [-6.153, 1.804, 10.456], [-3.094, 1.786, 10.467], [-10.747, 4.451, 10.473], [-8.344, 0.388, 12.728], [-1.526, 4.592, 12.968], [-6.954, 2.894, 12.893], [-0.113, 1.83, 13.059], [-4.468, 4.319, 13.007], [-3.407, 1.657, 13.182], [-10.852, 4.348, 13.22], [-6.122, 0.406, 14.909], [-10.175, 1.9, 14.982], [-2.09, 3.273, 15.407], [-0.717, 0.669, 15.81], [-5.054, 2.982, 15.74], [-8.845, 4.579, 15.683], [-7.749, 1.962, 16.957], [-11.829, 3.578, 17.08], [-3.65, 5.47, 16.942], [-10.626, 1.002, 18.018], [-2.388, 2.724, 18.222], [-6.478, 4.662, 17.974], [-9.329, 3.816, 18.892], [-1.1, 5.488, 19.138], [-5.241, 2.026, 19.019], [-12.232, 2.874, 20.199], [-4.009, 4.708, 20.067], [-8.1, 1.068, 20.043]]}}], "notes_on_the_results": {"notes": ["the search could add or remove atoms at the chemical potentials given, as if from a reservoir, and the interface energy includes what that gained; had the two crystals been their only source, with pure elements left over, the same cells would give 1.44 J/m², or less if those elements reacted in turn"]}, "run_times": ["structure search with the learned potential PET-MAD, 3 runs (96 to 181 atoms): 370 to 655 s each on 16 vCPUs (AMD EPYC, Intel Xeon).", "r²SCAN relaxation in our DFT code, 2 runs (96 to 181 atoms): 181 to 236 s each on 16 vCPUs (Intel Xeon).", "r²SCAN single point in our DFT code (96 atoms): 238 s on 16 vCPUs (Intel Xeon).", "r²SCAN single point in our DFT code (181 atoms): 123 s on 16 vCPUs (Intel Xeon)."]}